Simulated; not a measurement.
{"formula": "Hf3RuGa3", "space_group": "Cmcm", "property": "relaxed structure and formation energy", "method": {"name": "r²SCAN", "program": "dft", "known_error": "On alloys and other crystals with few anions or none in our tests, it missed measured formation enthalpies by 0.05 eV per atom and volumes by 1.5% on average. Its competing phases and elements may have used any of our builds. Put on one zero, their energies agreed within 0.13 meV per atom in nine of ten, but about one magnetic run in fifty ended in another state."}, "notes": ["A learned potential took the relaxation's first steps, and DFT finished it. No distortion of lower symmetry was looked for, except any that an order of spins or orbitals brings, so the crystal may be unstable against one.", "The values with spin–orbit coupling rest on a further run, with no atom moved. All the others leave it out.", "The hull is built from a list of measured and predicted phases of these elements, in the same method. Most of those were relaxed by a learned potential and then loosely by DFT, which in a few left the potential's cell as it was.", "In our tests the cohesive energies of 22 transition metals missed by 0.4 eV per atom on average, and a compound carries its elements' errors in proportion.", "The states at the Fermi level are averaged over about 0.1 eV.", "A label such as Hf1 counts that element's sites, in the structure's order.", "The formation energy is relative to hcp Hf, hcp Ru and α-Ga.", "Our list of phases has no other structure of this formula, so none was compared."], "structure": {"cell": {"a": 3.58, "b": 10.187, "c": 13.472}, "sites": [["Hf", "4c", 0, 0.0117, 0.25], ["Hf", "8f", 0, 0.3191, 0.0937], ["Ru", "4a", 0, 0, 0], ["Ga", "4c", 0, 0.7462, 0.25], ["Ga", "8f", 0, 0.4014, 0.6054]], "relaxed_in": "r²SCAN", "before_relaxation": {"source": "a calculated one from the Alexandria database", "space_group": "Cmcm", "cell": {"a": 3.546, "b": 10.32, "c": 13.681}, "sites": [["Hf", "4c", 0, 0.0102, 0.25], ["Hf", "8f", 0, 0.3203, 0.0922], ["Ru", "4a", 0, 0, 0], ["Ga", "4c", 0, 0.7477, 0.25], ["Ga", "8f", 0, 0.4003, 0.6064]]}}, "values": {"formation_energy_eV_per_atom": -0.574, "energy_above_hull_meV_per_atom": 74, "cohesive_energy_eV_per_atom": 5.42, "band_gap_eV": 0.0, "states_at_fermi_level_per_eV_per_atom": 0.48, "unenhanced_sommerfeld_coefficient_mJ_per_K2_per_mol_of_atoms": 1.14, "density_g_per_cm3": 11.43, "volume_Å3_per_atom": 17.55, "magnetic_order": "none", "formation_energy_with_spin_orbit_eV_per_atom": -0.575, "band_gap_with_spin_orbit_eV": 0.0, "states_at_fermi_level_with_spin_orbit_per_eV_per_atom": 0.49, "dimensions_of_bonding": 3, "is_polar": false, "nearest_neighbours_Å": {"Ga–Ga": 2.46, "Ru–Ga": 2.5, "Hf–Ga": 2.7}, "neighbours": {"Hf1": "7 Ga (1 at 2.70, 4 at 2.79 and 2 at 2.99 Å), 2 Ru at 3.37 Å and 6 Hf (4 at 3.39 and 2 at 3.58 Å)", "Hf2": "6 Ga at 2.81 to 2.88 Å, 3 Ru (2 at 2.86 and 1 at 3.49 Å) and 6 Hf (2 at 3.39, 2 at 3.40 and 2 at 3.58 Å)", "Ru": "4 Ga at 2.50 Å and 8 Hf (4 at 2.86, 2 at 3.37 and 2 at 3.49 Å)", "Ga1": "2 Ga at 2.46 Å and 7 Hf (1 at 2.70, 4 at 2.86 and 2 at 2.99 Å)", "Ga2": "1 Ga at 2.46 Å, 2 Ru at 2.50 Å and 6 Hf at 2.79 to 2.88 Å"}, "shortest_distances_of_other_pairs_Å": {"Ru–Ru": 3.58}, "lowest_mixture_of_other_formulas": [{"formula": "Hf2Ga3", "space_group": "Fdd2", "share_of_atoms": 0.714, "formation_energy_eV_per_atom": -0.561, "structure_is_from": "the Materials Project"}, {"formula": "HfRu", "space_group": "Pm-3m", "share_of_atoms": 0.286, "formation_energy_eV_per_atom": -0.864, "structure_is_from": "the Materials Project"}], "energy_above_that_mixture_meV_per_atom": 74}, "notes_on_the_results": {"notes": ["No lower state came from starting with parallel or opposed spins."]}, "run_times": {"relaxation_and_ground_state": ["The learned potential PET-MAD, first guess at the structure, which DFT may not use (14 atoms): 16 s on 4 vCPUs (AMD EPYC).", "r²SCAN single point, 2 runs (14 atoms): 29 s (40 k-points, spin-polarised) and 54 s (180 k-points, light settings) on 4 vCPUs (Intel Xeon).", "r²SCAN single point, 9 runs: from 14 s (14 atoms, 180 k-points, spin-polarised, light settings) to 57 s (28 atoms, 90 k-points, spin-polarised, light settings) on 16 vCPUs, summing to 4.6 min.", "r²SCAN relaxation (14 atoms, 225 k-points, 7 steps): 27 s on 16 vCPUs (Intel Xeon).", "r²SCAN single point with band energies (14 atoms, 192 k-points, bands at 188 k-points): 29 s on 16 vCPUs (Intel Xeon).", "r²SCAN single point with density of states (14 atoms, 96 k-points, 768-point k-mesh for the density of states): 22 s on 16 vCPUs (Intel Xeon).", "r²SCAN+SOC single point with density of states (14 atoms, 96 k-points, 768-point k-mesh for the density of states): 2.3 min on 16 vCPUs (Intel Xeon).", "Together these used 2.3 vCPU-hours."]}}